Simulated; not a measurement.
{"fragment": "CCHCHCCHC", "formula": "C6H3", "covered_by": "O*, 10 in the cell, or 9.8 a nm²", "face": "Ru(0001)", "about": "Part of a network of reactions for the thermal atomic layer deposition of Ru on itself. The slab was cut from the crystal at rev-vdW-DF2's lattice (a = 2.711, c = 4.276 Å), and is 6.4 Å thick, with its lowest 50% of atoms held. In rev-vdW-DF2's tests of this slab with Cl, CO and an adatom, a finer k-mesh than the energies' moved an energy of adsorption by up to 0.01 eV (0.5%), a wider cell (where the site was the same) by 0.01 eV (0.6%), and more held layers by 0.07 eV (3.3%), where the percentages are of those energies' mean size.", "method": "Plane-wave PAW DFT in our DFT code. rev-vdW-DF2 made the structures and vibrations, from starts that learned potentials proposed, and r²SCAN+rVV10, optB88-vdW and RPBE are single points on those structures. optB88-vdW is close kin to rev-vdW-DF2, so their agreement shows little. RPBE has no dispersion, so it binds large fragments too weakly, to the slab and to each other. A star marks what is adsorbed. Energies are electronic, with no zero-point energy unless they say so. PET-MAD ran with D3 dispersion. The slab is Ru64, with its lowest 32 atoms held, in a cell of 1.02 nm² by 25 Å, with a dipole correction. Its k-mesh is 2×2 shifted for structures and 3×3 shifted for energies, which are extrapolated from a Gaussian smearing of 0.2 eV. Each energy had a search for lower electronic states. rev-vdW-DF2's also tested for a magnet, and the other methods have spin only where it found one. In a bond or a structure the slab's atoms are marked (s) and the layer's (l), and z is from the slab's highest atom under the layer alone. Atoms count as bonded within 1.22 times the sum of their covalent radii plus 0.1 Å, and hollows of different stacking aren't told apart. Wavenumbers are with the slab held still, so by the reduced mass the stretch of a bond to one of its atoms is too low, by up to about half where that atom is much the lighter. The layer is held still too, so the stretch of a heavy atom's bond to one of its light atoms can be several times too low. The layer's copies are spectators, and whatever the equation names is added to them. Every structure has that same count, which stay whole on the slab but are arranged anew, and its energy is taken against the layer alone, as its own search arranged it, which needn't be the lowest way. What is added can squeeze the spectators into the rest of a small cell, which can cost more than on a wide face at this coverage. Only a metal atom that is added, bare or in a complex, may bond to spectators, and not if one of its ligands is their like. Any other bond to one counts as another species, and so as another step. Whether such a layer would form, or last at a process's temperature, isn't tested here.", "the_layer_alone_in_rev-vdW-DF2": {"copies_by_their_bonds": {"O to 3 Ru": 10}}, "known_errors": ["Against 9 binding energies of H, O and small molecules on Ru, Rh and Ir, derived from measurements, the mean absolute error was 0.33 eV (29% of the mean size) in rev-vdW-DF2, 0.49 (43%) in r²SCAN+rVV10, 0.33 (29%) in optB88-vdW and 0.29 (25%) in RPBE. In rev-vdW-DF2, all of them were too strong. RPBE's error is mostly that of NH₃ and two alkanes, which it binds too weakly or not at all. In rev-vdW-DF2, 7 differences between them of over 0.2 eV (0.61 on average) were 25% off, and 100% had the right sign. So rev-vdW-DF2 missed our pass mark (0.2 eV and 25%, with differences under 50% off and 85% right in sign). Trends between faces are barely tested. No measured case had a halogen, a precursor or a large ligand, or was on Mo or a compound.", "That check is of clean faces. Among spectators only two values were checked, water's binding among O on Ru and CO's barrier to burning among O on Rh (with 0.44 of a layer, against the measured 0.5), and the mean absolute error was 0.18 eV (20% of the mean size) in rev-vdW-DF2, 0.33 (37%) in r²SCAN+rVV10, 0.18 (21%) in optB88-vdW and 0.27 (30%) in RPBE. These are too few for a pass.", "A lower arrangement may exist. A fragment that is no step's reactant has seldom had such a start.", "Of 161 random states and tops on covered faces, a search twice as long from another seed found one lower by over 0.1 eV for 29 (18%), by 1.12 eV at most, and only a higher one for 25. It found one for 1 of the 2 that had none.", "In 14 random cases with no spin in the narrower cells, VASP's r²SCAN+rVV10 gave the saddles' heights over their two ends within 0.008 eV of this program's on average (1.0% of their mean size), and 0.04 eV at worst."], "search": "The learned potential PET-MAD relaxed 56 starts, and then 48 changes to the lowest. Some were set aside, as it broke up (12 starts); a spectator rose out of contact with the slab (3 starts); it bonded to a spectator (1 start). Another learned potential relaxed the lowest again. DFT relaxed 5 of the proposed structures.", "reaction": "6 CH4(g) → CCHCHCCHC* + 10.5 H2(g)", "its_energy_eV": {"covered": {"rev-vdW-DF2": 7.61, "r²SCAN+rVV10": 8.33, "optB88-vdW": 7.77, "RPBE": 10.0, "range": "2.39 eV, 28% of their mean size (0.72 eV without RPBE)", "signs": "agree"}, "clean": {"rev-vdW-DF2": 5.24, "r²SCAN+rVV10": 5.91, "optB88-vdW": 5.5, "RPBE": 7.43}}, "rise_from_the_clean_face_eV": {"rev-vdW-DF2": 2.36, "r²SCAN+rVV10": 2.42, "optB88-vdW": 2.27, "RPBE": 2.57, "range": "0.30 eV, 12% of their mean size (0.15 eV without RPBE)", "signs": "agree"}, "in_rev-vdW-DF2": {"bonded": "C to 3 Ru (×3); C to 1 Ru", "bonded_on_the_clean_face": "C to 3 Ru (×2); C to 1 Ru (×3); C to 2 Ru", "bonds_to_the_slab_Å": {"C1–Ru(s)": [1.99, 1.99, 2.0], "C2–Ru(s)": [2.21], "C4–Ru(s)": [2.14, 2.4, 2.5], "C9–Ru(s)": [1.98, 2.01, 2.04]}, "own_bonds_Å": {"C1–C2": 1.42, "C2–H3": 1.1, "C2–C4": 1.45, "C4–C5": 1.46, "C5–H6": 1.09, "C5–C7": 1.36, "C7–H8": 1.09, "C7–C9": 1.43}, "bader_charge_e": -0.75, "bader_charges_e": {"C1": -0.4, "C2": -0.06, "H3": 0.1, "C4": -0.22, "C5": 0.04, "H6": 0.06, "C7": 0.04, "H8": 0.09, "C9": -0.4}, "work_function_eV": {"the_layer_alone": 6.38, "with_it": 5.36}, "wavenumbers_cm-1": "169 232 262 350 357 435 454 521 554 577 592 665 742 759 832 908 987 1126 1136 1150 1190 1302 1352 1481 3016 3048 3076", "to_the_nearest_spectators_Å": ["C1–O(l) 2.71", "C9–O(l) 2.74", "C9–O(l) 2.77"], "structure_Å": "C1 0.00 0.00 1.17; C2 -1.07 -0.41 2.02; H3 -0.91 -1.16 2.80; C4 -2.40 0.09 1.75; C5 -3.39 0.04 2.82; H6 -3.00 0.08 3.84; C7 -4.74 0.05 2.60; H8 -5.46 0.15 3.41; C9 -5.15 -0.03 1.23; Ru(s) -1.25 -0.83 -0.15; Ru(s) 0.14 1.60 -0.01; Ru(s) 1.48 -0.78 0.08; Ru(s) -3.87 -0.83 -0.05; Ru(s) -2.55 1.50 0.14; Ru(s) -5.24 1.59 0.00; Ru(s) -6.61 -0.78 0.07; O(l) -1.15 2.45 1.23; O(l) -3.95 2.43 1.25; O(l) -3.85 -2.47 1.19"}, "run_times": ["a search for a fragment's layers with the learned potential PET-MAD (82 atoms): 707 s on 16 vCPUs (AMD EPYC).", "anneals by molecular dynamics, and relaxations with a learned potential, and not DFT (74 atoms): 107 s on one shared H100.", "relaxations with a learned potential, and not DFT, 2 runs (74 to 83 atoms): 1 to 2 s each on one shared H100.", "rev-vdW-DF2 relaxation of a slab in our DFT code, 10 runs (74 to 83 atoms): 36 to 171 s each on 16 vCPUs (AMD EPYC, Intel Xeon).", "rev-vdW-DF2 single point on a slab in our DFT code, with a search for lower electronic states, 5 runs (74 to 83 atoms): 19 to 423 s each on 16 vCPUs (AMD EPYC).", "a search for a fragment's poses with the learned potential PET-MAD (73 atoms): 219 s on 16 vCPUs (AMD EPYC).", "a search for a fragment's poses among spectators with the learned potential PET-MAD (83 atoms): 367 s on 16 vCPUs (AMD EPYC).", "r²SCAN+rVV10 single point on a slab in our DFT code, with a search for lower electronic states, 2 runs (74 to 83 atoms): 116 to 531 s each on 16 vCPUs (AMD EPYC, Intel Xeon).", "optB88-vdW single point on a slab in our DFT code, with a search for lower electronic states, 2 runs (74 to 83 atoms): 38 to 73 s each on 16 vCPUs (AMD EPYC).", "RPBE single point on a slab in our DFT code, with a search for lower electronic states, 2 runs (74 to 83 atoms): 33 to 134 s each on 16 vCPUs (AMD EPYC, Intel Xeon).", "rev-vdW-DF2 force constants of an adsorbate by finite differences in our DFT code, 2 runs (83 atoms): 376 to 583 s each on 16 vCPUs (AMD EPYC)."]}